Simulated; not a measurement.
{"film": "CoAl", "face": "CoAl(110)", "precursor": "CoCl2", "co_reactants": ["Al(C2H5)3"], "about": "A calculated cycle of thermal atomic layer deposition (ALD), in growth on one face of the film itself, so it says nothing of nucleation on another material. Its values are calculated, and use a measurement only where they say so. The precursor and the process may never have been tried, and volatility wasn't calculated. * marks an adsorbed species, (g) a gas and (s) a solid. Formulas show which atoms are joined, and no multiple bonds.", "caveat": "In rev-vdW-DF2's tests of this slab with Cl, CO and an adatom, a finer k-mesh than the energies' moved an energy of adsorption by up to 0.02 eV (0.8%), a wider cell (where the site was the same) by 0.006 eV (0.3%), and more held layers by 0.04 eV (1.9%), where the percentages are of those energies' mean size. The clean slab has no moment in rev-vdW-DF2, but r²SCAN+rVV10 has a magnetic state that is 41 meV an atom lower, which isn't used.", "series": ["Thermal ALD on CoAl(110) with Al(C2H5)3, in which the metal's precursor changes", "Thermal ALD on CoAl(110) from CoCl2, in which the co-reactant changes", "Thermal ALD from CoCl2 and Al(C2H5)3, in which the film or its face changes"], "conditions": "CoCl2 at 10 Pa for 2 s, then Al(C2H5)3 at 100 Pa for 10 s, each followed by 5 s in vacuum. Single CoCl2 units are in equilibrium with larger molecules, which are taken to land as such units with no barrier. Single Al(C2H5)3 units are in equilibrium with larger molecules, which are taken to land as such units with no barrier.", "method": {"slab": "The slab was cut from the crystal at rev-vdW-DF2's lattice (a = 2.839 Å), and is 6.2 Å thick, with its lowest 50% of atoms held and Al and Co outermost. It's the face that NiAl and RhAl have lowest in rev-vdW-DF2, and its surface energy is 5% above that of CoAl's own lowest, (210), at the middle of the film's range of chemical potentials.", "dft": "Plane-wave PAW DFT in our DFT code. Each adsorbed fragment and each step was calculated alone on a slab about 11 to 14 Å wide. Learned potentials proposed poses and paths, and rev-vdW-DF2 gave the structures and the adsorbates' harmonic vibrations. r²SCAN+rVV10, optB88-vdW and RPBE are single points on those. optB88-vdW is close kin to rev-vdW-DF2, so their agreement shows little. RPBE has no dispersion, and can leave a molecule unbound on those structures, which acts as a false barrier to its landing, so its kinetics means little for bulky precursors. r²SCAN+rVV10 would make this slab a magnet, so for states with a moment it ran without spin, and rev-vdW-DF2's change with spin was added. ", "network": "The steps were listed by rule: the loss of each ligand, the scissions of small fragments, chosen transfers of H and of ligands, and the ways to volatile products. A step outside that list may be faster. A metal complex or silane that any of our cycles doses is taken only in the pose in which it lands, even where a step makes it on the face. Some have a form that is lower by 0.2 to about 2 eV, so such a step can be far too slow. No step here joins C* to C2*, which can matter. The co-reactant by itself runs on all this cycle's steps, which depend on the precursor's ligands, so its own deposit, and whether growth counts as self-limited, can differ greatly between cycles on one face.", "rates": "Harmonic transition-state theory, on the adsorbates' own modes less a saddle's lowest, with those under 50 cm⁻¹ raised to that, and ideal gases with their full entropy. There's no tunnelling, and equivalent paths count once. Diffusion and a molecule's landing in its adsorbed state are assumed to have no barrier. An atom joins or leaves a solid, with no barrier, as a bare adatom. On a flat face a lone one usually lies well above the solid, so the last ligand may leave more easily at a real step or island. A metal atom can also do so with one of the face's O, as at a kink, and in a further run with one halogen. Either can give etching, which may or may not be real. Where DFT's layers of a compound film's own elements, or of Al or Zn, gather into islands, atoms also pass straight between those and the solids, which can speed etching as well as growth, though a step's values are a lone adatom's. Other atoms first have to leave theirs.", "simulation": "Our own mean-field rate equations, with 15 sites a nm² and nothing fitted to measurements, ran from the clean face for up to 100 cycles. Residues can go on building up for thousands, so even a growth that isn't marked as still changing may later fall, or stop. By-products never return, one with a metal, Si or B but no C or H leaves no faster than its vapour pressure in that functional allows (where it isn't also a reactant, and the calculated solids and 100 Pa of O2 can make it up; RPBE's is often many powers of ten above the others', and can give false etching), and the face keeps its structure. In a cycle, residues stay on top and block the face, and a solid that their chemical potentials favour is only noted. The precursor was also run by itself, on the steps that all its cycles on this face share, and once more with its metal's carbides, nitrides, oxides and phosphides free to grow and one atomic layer of the film within reach. Any carbon of its own can also become graphite, with no barrier, in a third such run, and in no other. In those three its own O, and its N except on a nitride, are crowded as its other fragments are. No other solid has a surface of its own, so the model can miss the growth of an oxide that ends a real window. The cycles ended sooner only where they repeated exactly, or were very slow to integrate. Any others are marked as still changing if their deposit varied by over 5% plus 0.005 atoms a nm² in the last 30, unless they swing. A swing's mean can depend on the time steps. The metal and each calculated compound of the film's two elements can grow, with no barrier to nucleation or to mixing, though a bare metal atom reaches a compound only through its pure solid, and one atomic layer of the earlier film can react in each cycle, or in the whole of a reactant's run by itself. Many windows rest on that depth. Bare foreign adatoms that are under 1e-20 a site name no solid, unless the face also holds islands of them, or bare carbon chains.", "crowding": "A fragment's binding weakens as in DFT's layers of it, or of one with the same two or more atoms other than H, and steeply beyond the densest, which a small cell can make too sharp for a large ligand. Any other, and NH3, is raised by the layer's spreading pressure times its van der Waals footprint, and if it's volatile by at most its binding. Any attraction in DFT's layers is left out, unless single atoms gather into islands. A gas with a calculated vapour pressure counts as volatile above 1e-4 Pa, a sharp switch that can itself start or stop the growth. Only this cycle's own layers lend their curves, so another cycle on this face may crowd the same fragment differently. A molecule that may lie on top of the layer takes almost no room, so one that evaporates slowly can pile up past a layer. A metal complex's saddle is raised as its reactants are, and any other by the mean of its two sides. There are no hydrogen bonds between unlike species, so NH3 and H2O are hindered too much. In 5678 of our rev-vdW-DF2 calculations of a fragment or a saddle in a layer of another, made after this rule was chosen, the mean rise was 0.52 eV, and 0.80 eV by this rule, whose mean error was 0.50 eV (77% of the rises' mean size). 40% of those layers were of O, CO, Cl or F, and 75% on pure metals. A full layer can jam, since a step's products need their whole size in it, which can give a false lack of growth. Growth can be very sensitive to those sizes: making one residue 7% smaller cut one cycle's a hundredfold, and giving fragments that differ only in H their own sizes, in place of one, moved some onsets by over 200 K, in several functionals alike. The model also assumes that H crowds only H, that bare metal atoms crowd only each other, that a co-reactant's own O, N, halogen, Si, B, Al or Zn species crowd only each other (but for O beside a halide or oxide precursor), and that all the rest crowd each other. In DFT's layers those groups do crowd each other. The assumption stands in for a real layer's defects and for reactions on top of it, so the groups' amounts can add up to more than a real face holds. One further run has a single group."}, "checks_against_measurements": ["This model missed our pass mark against published processes (70% of each outcome right, and temperatures within 50 K, better than guessing their median and 75% in order). So did an earlier version, whose cases guided its changes. It ran at its own doses, on flat faces, and is fitted to no case, but wasn't built blind to any. Growth counted, self-limited or not, at any temperature that the paper tried, unless one foreign solid stayed favoured. The figures are rev-vdW-DF2's. Its new cases are too few for a pass. Of 6 processes that grew the metal, it grew it in 3, but all of those are just old cases with one more dose. In 6 that grew an oxide or a nitride, it grew no metal, but nothing else either. For 7 precursors, its temperatures of decomposition were a mean 219 K from the published ones (42% of the absolute temperature; +162 K with its sign), or 120 K (23%; +40 K) if their carbon can become graphite, against 85 K for guessing their median. Many of the published ones are only upper bounds, and one is disputed. On the old cases, which are no test of the changes, it grew the metal in 19 of the 24 that did (RPBE in 4, and rev-vdW-DF2 in 2 if every adsorbate crowds every other), and wrongly in 3 of the 11 that didn't. It was off by 78 K (16%; +58 K) in 18 lowest reported temperatures of growth, against 47 K for guessing, and by 267 K (50%; +255 K) in 8 of decomposition, or 126 K (24%; +37 K) with graphite, against 86 K. Temperatures outside 50 to 650 °C count as those ends, and without graphite 9 of the 15 precursors didn't decompose below 650 °C. Most of the processes that grew the metal burn the ligands of Ru, Rh or Ir, and none confirms the model's growth from a chloride, or of a silicide or an aluminide.", "Against the tabulated enthalpies of 26 whole reactions of 12 precursors (halides, carbonyls and RuO₄), for each molecule of precursor, the mean absolute error was 1.57 eV (47% of the mean size) in rev-vdW-DF2, 1.59 (47%) in r²SCAN+rVV10, 1.94 (57%) in optB88-vdW and 1.76 (52%) in RPBE. Every one was too far uphill in every method, so the methods' spread doesn't show this error. VASP repeated three of them in all but RPBE, and was a further 0.05 to 0.36 eV uphill (2% to 13% of the error). In rev-vdW-DF2, 93 differences between them of over 0.3 eV (5.1 on average) were 15% off, and 95% had the right sign. So rev-vdW-DF2 missed our pass mark (0.5 eV and 15%). For 3 that burn two precursors' ligands, the mean absolute error was 5.53 eV (8.9% of the mean size) in rev-vdW-DF2, 4.46 (7.1%) in r²SCAN+rVV10, 5.67 (9.1%) in optB88-vdW and 4.88 (7.8%) in RPBE. So rev-vdW-DF2 missed our pass mark (the same).", "Against 15 barriers of small molecules on Ru, Rh, Ir and NiAl, derived from measurements (three are those of functionals that match molecular beams, one of them RPBE), the mean absolute error was 0.41 eV (46% of the mean size) in rev-vdW-DF2, 0.50 (55%) in r²SCAN+rVV10, 0.35 (39%) in optB88-vdW and 0.16 (18%) in RPBE. On average rev-vdW-DF2 put the 7 from the gas 0.56 eV (77%) too low, the 5 splittings on the surface 0.29 eV (31%) too low and the 3 recombinations 0.28 eV (22%) too high. In rev-vdW-DF2, 29 differences between them of over 0.2 eV (0.87 on average) were 58% off, and 86% had the right sign. So rev-vdW-DF2 missed our pass mark (0.2 eV and 25%, with differences under 50% off and 85% right in sign). RPBE met it. Trends between faces are barely tested. No measured case had a halogen, a precursor or a large ligand, or was on Mo or a silicide.", "Against 9 binding energies of H, O and small molecules on Ru, Rh and Ir, derived from measurements, the mean absolute error was 0.33 eV (29% of the mean size) in rev-vdW-DF2, 0.49 (43%) in r²SCAN+rVV10, 0.33 (29%) in optB88-vdW and 0.29 (25%) in RPBE. In rev-vdW-DF2, all of them were too strong. RPBE's error is mostly that of NH₃ and two alkanes, which it binds too weakly or not at all. In rev-vdW-DF2, 7 differences between them of over 0.2 eV (0.61 on average) were 25% off, and 100% had the right sign. So rev-vdW-DF2 missed our pass mark (0.2 eV and 25%, with differences under 50% off and 85% right in sign). Trends between faces are barely tested. No measured case had a halogen, a precursor or a large ligand, or was on Mo or a compound."], "this_network": {"fragments": 37, "steps": {"with a saddle": 49, "with no saddle on their lowest proposed path": 4, "with an estimated top": 4, "dropped, since a fragment of theirs falls apart by itself": 1}, "layers": 11}, "how_steps_are_given": "Each functional's list is the reaction energy and the barrier (electronic, in eV), and log10 of the rate constant per second at 200, 300 and 400 °C. All are for the bare face, and count from reactants that lie apart, so crowding changes them. A rate is the constant times each reactant's coverage, and a landing's is for one site at its dose's pressure. The bonds and the prefactor are rev-vdW-DF2's, and the prefactor goes with the electronic barrier at 300 °C. The lists of fastest steps rank only scissions, chosen transfers and desorption, and not additions or most other reverse steps, which may be faster.", "cycle": {"simulation": "rev-vdW-DF2's at 150 °C", "outcome": "self-limited growth; a dose converts or removes nearly all of the main solid within reach, so the amounts may depend on that assumed depth", "its last cycle's balance for each Co atom, to two figures, without traces but with side reactions, which an endless supply of gas can make huge": "1.8 Al(C2H5)3(g) + 0.43 [CoCl2]2(g) + 0.13 CoCl2(g) → CoAl(s) + 0.19 Al(C2H5)Cl2(g) + 0.53 AlCl3(g) + 4.8 C2H4(g) + 0.21 C2H2(g) + 2.7 H2(g)", "doubt": "For its gases to leave at 150 °C, the model's crowding has to weaken their binding: C2H2's by at least 1.5 eV. On a real face they may stay, or react in another way.", "route": "One closed route along that cycle's net flows, for one unit of CoAl. Others run beside it, so its net reaction needn't be the balance.", "net": {"reaction": "5/3 Al(C2H5)3(g) + 1/2 [CoCl2]2(g) → CoAl(s) + 2/3 AlCl3(g) + 5 C2H4(g) + 5/2 H2(g)", "electronic energy, and free energy at 200, 300 and 400 °C with each gas at 1 bar, in eV": {"rev-vdW-DF2": [0.49, -3.66, -4.37, -5.09], "r²SCAN+rVV10": [1.59, -2.55, -3.27, -3.98], "optB88-vdW": [0.63, -3.52, -4.24, -4.95], "RPBE": [-3.73, -4.45, -5.16]}, "by_other_methods": {"about": "Enthalpy at 298 K, partly from measurement. The gases and the solid's free atoms are in each method, in Gaussians, with rev-vdW-DF2's vibrations. The atoms condense by their elements' measured enthalpies of sublimation (CRC Handbook, 2000), and a compound forms from its elements in rev-vdW-DF2. It has no spin–orbit coupling, whose lowering of a heavy atom would put deposition further downhill. No rate or simulation uses it. Against the tabulated enthalpies of 12 reductions of gaseous halides and oxides by H₂, the mean absolute error was 0.46 eV (20% of the mean size) in ωB97M-V, 0.55 (23%) in ωB97M(2) and 0.35 (15%) in CCSD(T). So ωB97M-V missed our pass mark (0.5 eV and 15%). On the 26 reactions by which the slabs' methods were checked, the mean absolute error was 0.72 eV (21% of the mean size) in ωB97M-V, 0.85 (25%) in ωB97M(2) and 0.32 (9.4%) in CCSD(T). On the 3 that burn ligands, the mean absolute error was 1.68 eV (2.7% of the mean size) in ωB97M-V, 1.68 (2.7%) in ωB97M(2) and 0.32 (2.1%) in CCSD(T) (on the 1 that gave a value). No scored case had Rh or Ir. The double hybrid ωB97M(2) can break down on Ni and Co complexes: it gives 4.0 eV for Ni(CO)4 → Ni + 4 CO, over twice CCSD(T)'s 1.9. No scored case had Co.", "enthalpy_at_25_°C_eV": {"ωB97M-V": 0.66, "ωB97M(2)": 0.75}}}, "doses": [{"dose": "CoCl2", "sum": "1/2 [CoCl2]2(g) + 2/3 AlCl* → Co(s) + 2/3 AlCl3(g) + 2/3 Cl*", "steps": [{"step": "[CoCl2]2(g) → 2 CoCl2*", "times": "1/2", "rev-vdW-DF2": [-4.54, 0.0, 3.7, 3.6, 3.3], "r²SCAN+rVV10": [-3.42, 0.0, 3.7, 3.5, 2.7], "optB88-vdW": [-4.41, 0.0, 3.7, 3.6, 3.1], "RPBE": [-2.47, 0.0, 3.1, 1.4, 0.1]}, {"step": "CoCl2* → CoCl* + Cl*", "note": "Its lowest proposed path had no saddle. Any further barrier is the height of a pose on that path over the lowest one.", "rev-vdW-DF2": [-0.54, 0.06, 13.0, 13.1, 13.1], "r²SCAN+rVV10": [11.3, 11.8, 12.2], "optB88-vdW": [-0.54, 0.02, 13.0, 13.1, 13.1], "RPBE": [-0.81, 0.0, 13.0, 13.1, 13.1], "log10_prefactor": 13.6}, {"step": "CoCl* → Co* + Cl*", "rev-vdW-DF2": [-0.03, 0.44, 7.5, 8.4, 8.9], "r²SCAN+rVV10": [-0.05, 0.41, 7.9, 8.6, 9.2], "optB88-vdW": [0.03, 0.47, 7.2, 8.1, 8.7], "RPBE": [0.27, 0.76, 4.2, 5.6, 6.6], "bonds_at_the_saddle": "Co–Cl 2.59 Å", "log10_prefactor": 12.2}, {"step": "AlCl* + Cl* → AlCl2*", "times": "2/3", "rev-vdW-DF2": [0.33, 0.52, 7.3, 8.3, 9.0], "r²SCAN+rVV10": [0.38, 0.6, 6.4, 7.6, 8.3], "optB88-vdW": [0.27, 0.48, 7.8, 8.7, 9.3], "RPBE": [0.22, 0.45, 8.1, 8.9, 9.5], "bonds_at_the_saddle": "Al–Cl 2.54 Å", "log10_prefactor": 12.9}, {"step": "AlCl2* + Cl* → AlCl3*, with no saddle by assumption", "times": "2/3", "note": "Many starts of AlCl3* fell apart as they relaxed on the learned potential PET-MAD, so the simulation lets it split and rejoin with no saddle, beside any path that has one. DFT didn't test that.", "reaction_energy_eV": {"rev-vdW-DF2": 0.4, "r²SCAN+rVV10": 0.63, "optB88-vdW": 0.3, "RPBE": 0.29}}, {"step": "AlCl3* → AlCl3(g)", "times": "2/3", "rev-vdW-DF2": [1.95, 1.95, -3.9, -0.4, 2.0], "r²SCAN+rVV10": [2.07, 2.07, -5.1, -1.5, 1.1], "optB88-vdW": [1.96, 1.96, -4.0, -0.5, 1.9], "RPBE": [0.97, 0.97, 6.6, 8.2, 9.3], "log10_prefactor": 16.7}, {"step": "Co* → Co(s)", "note": "r²SCAN+rVV10's energy is left out, since the adatom's borrowed change with spin wouldn't cancel against the solid's own. That functional's simulation still uses it.", "reaction_energy_eV": {"rev-vdW-DF2": -0.96, "optB88-vdW": -0.91, "RPBE": -0.7}}]}, {"dose": "Al(C2H5)3", "sum": "Co(s) + 5/3 Al(C2H5)3(g) + 2/3 Cl* → CoAl(s) + 2/3 AlCl* + 5 C2H4(g) + 5/2 H2(g)", "steps": [{"step": "Al(C2H5)3(g) → Al(C2H5)3*", "times": "5/3", "rev-vdW-DF2": [-1.7, 0.0, 4.9, 4.8, 4.8], "r²SCAN+rVV10": [-1.89, 0.0, 4.9, 4.8, 4.8], "optB88-vdW": [-1.68, 0.0, 4.9, 4.8, 4.8], "RPBE": [0.0, 1.4, 1.2, 1.0]}, {"step": "Al(C2H5)3* → Al(C2H5)2* + C2H5*", "times": "5/3", "note": "Its lowest proposed path had no saddle. Any further barrier is the height of a pose on that path over the lowest one.", "rev-vdW-DF2": [-0.58, 0.0, 13.0, 12.8, 12.7], "r²SCAN+rVV10": [-0.84, 0.0, 13.0, 13.1, 13.1], "optB88-vdW": [0.05, 12.5, 12.4, 12.4], "RPBE": [-0.45, 0.28, 10.0, 10.4, 10.7], "log10_prefactor": 12.8}, {"step": "Al(C2H5)2* → Al(C2H5)* + C2H5*", "times": "5/3", "rev-vdW-DF2": [-0.44, 0.01, 12.4, 12.4, 12.4], "r²SCAN+rVV10": [-0.52, 0.02, 12.3, 12.3, 12.3], "optB88-vdW": [-0.36, 0.02, 12.3, 12.3, 12.4], "RPBE": [-0.45, 0.03, 12.2, 12.2, 12.3], "bonds_at_the_saddle": "Al–C 2.40 Å", "log10_prefactor": 12.5}, {"step": "Al(C2H5)* + Cl* → Al(C2H5)Cl*", "times": "5/3", "rev-vdW-DF2": [0.37, 8.8, 9.5, 10.0], "r²SCAN+rVV10": [0.3, 0.43, 8.1, 8.9, 9.5], "optB88-vdW": [0.33, 9.1, 9.8, 10.2], "RPBE": [0.2, 0.35, 9.0, 9.6, 10.1], "bonds_at_the_saddle": "Al–Cl 2.62 Å", "log10_prefactor": 12.7}, {"step": "Al(C2H5)Cl* → AlCl* + C2H5*", "times": "5/3", "rev-vdW-DF2": [0.34, 8.2, 8.8, 9.2], "r²SCAN+rVV10": [-0.27, 0.33, 8.2, 8.8, 9.2], "optB88-vdW": [-0.06, 0.4, 7.5, 8.2, 8.7], "RPBE": [-0.03, 0.47, 6.8, 7.6, 8.2], "bonds_at_the_saddle": "Al–C 2.39 Å", "log10_prefactor": 11.7}, {"step": "C2H5* → C2H4* + H*", "times": "5", "rev-vdW-DF2": [-0.72, 0.17, 11.3, 11.5, 11.6], "r²SCAN+rVV10": [-0.82, 0.14, 11.6, 11.7, 11.8], "optB88-vdW": [-0.62, 0.28, 10.2, 10.5, 10.8], "RPBE": [-0.54, 0.32, 9.7, 10.1, 10.4], "bonds_at_the_saddle": "C–H 1.44 Å", "log10_prefactor": 13.0}, {"step": "C2H4* → C2H4(g)", "times": "5", "rev-vdW-DF2": [1.4, 1.4, 2.4, 5.0, 6.7], "r²SCAN+rVV10": [1.69, 1.69, -0.7, 2.4, 4.5], "optB88-vdW": [1.25, 1.25, 4.0, 6.3, 7.8], "RPBE": [0.61, 0.61, 10.8, 11.9, 12.6], "log10_prefactor": 17.2}, {"step": "AlCl* → Al* + Cl*", "rev-vdW-DF2": [0.5, 0.98, 2.1, 3.9, 5.1], "r²SCAN+rVV10": [0.5, 1.08, 0.9, 2.9, 4.3], "optB88-vdW": [0.57, 1.0, 1.8, 3.7, 5.0], "RPBE": [0.92, 1.28, -1.2, 1.2, 2.8], "bonds_at_the_saddle": "Al–Cl 2.60 Å", "log10_prefactor": 12.4}, {"step": "Co(s) + Al* → CoAl(s)", "reaction_energy_eV": {"rev-vdW-DF2": -0.65, "r²SCAN+rVV10": -0.53, "optB88-vdW": -0.62, "RPBE": -0.77}}, {"step": "2 H* → H2*, with no saddle by assumption", "times": "5/2", "note": "Many starts of H2* fell apart as they relaxed on the learned potential PET-MAD, so the simulation lets it split and rejoin with no saddle, beside any path that has one. DFT didn't test that.", "reaction_energy_eV": {"rev-vdW-DF2": 1.43, "r²SCAN+rVV10": 1.67, "optB88-vdW": 1.3, "RPBE": 1.2}}, {"step": "H2* → H2(g)", "times": "5/2", "rev-vdW-DF2": [0.04, 0.04, 11.6, 11.5, 11.4], "r²SCAN+rVV10": [0.04, 0.04, 11.7, 11.6, 11.5], "optB88-vdW": [0.05, 0.05, 11.5, 11.4, 11.3], "RPBE": [0.0, 0.0, 12.1, 11.9, 11.8], "log10_prefactor": 11.9}]}]}, "competing_reactions": {"fastest_steps_of_each_reactant_and_ligand": {"CoCl2*": [{"step": "CoCl2* → CoCl* + Cl*", "values": "as above"}, {"step": "CoCl2* + Al* → AlCl* + CoCl*", "note": "Its top is the highest of several saddles.", "rev-vdW-DF2": [-1.04, 0.05, 12.3, 12.4, 12.4], "r²SCAN+rVV10": [0.11, 11.6, 11.8, 12.0], "optB88-vdW": [-1.12, 0.02, 12.5, 12.6, 12.6], "RPBE": [-1.73, 0.0, 13.0, 13.1, 13.1], "bonds_at_the_saddle": "Co–Cl 2.16 Å, Cl–Al 3.11 Å", "log10_prefactor": 12.8}, {"step": "Al(C2H5)3* + CoCl2* → Al(C2H5)3Cl* + CoCl*", "note": "Its top isn't a converged saddle, but is held where a learned potential's was.", "rev-vdW-DF2": [-0.14, 0.0, 12.2, 12.1, 12.1], "r²SCAN+rVV10": [0.07, 11.3, 11.4, 11.5], "optB88-vdW": [-0.04, 0.0, 12.1, 12.1, 12.0], "RPBE": [0.05, 0.05, 11.2, 11.3, 11.4], "log10_prefactor": 12.1}, {"step": "CoCl2* → CoCl2(g)", "rev-vdW-DF2": [3.05, 3.05, -14.4, -8.9, -5.1], "r²SCAN+rVV10": [2.42, 2.42, -7.7, -3.4, -0.4], "optB88-vdW": [2.95, 2.95, -13.3, -8.0, -4.3], "RPBE": [1.76, 1.76, -0.7, 2.4, 4.6], "log10_prefactor": 17.9}], "Al(C2H5)3*": [{"step": "Al(C2H5)3* → Al(C2H5)2* + C2H5*", "values": "as above"}, {"step": "Al(C2H5)3* + CoCl2* → Al(C2H5)3Cl* + CoCl*", "values": "as above"}, {"step": "Al(C2H5)3* → Al(C2H5)3(g)", "rev-vdW-DF2": [1.7, 1.7, 1.0, 4.0, 6.1], "r²SCAN+rVV10": [1.89, 1.89, -1.1, 2.3, 4.6], "optB88-vdW": [1.68, 1.68, 1.2, 4.2, 6.2], "RPBE": [13.0, 13.1, 13.1], "log10_prefactor": 18.9}], "C2H5*": [{"step": "C2H5* → C2H4* + H*", "values": "as above"}, {"step": "C2H5* → CH3CH* + H*", "rev-vdW-DF2": [-0.45, 0.26, 11.0, 11.4, 11.6], "r²SCAN+rVV10": [-0.55, 0.31, 10.5, 11.0, 11.3], "optB88-vdW": [-0.34, 0.3, 10.6, 11.0, 11.3], "RPBE": [-0.37, 0.3, 10.7, 11.1, 11.4], "bonds_at_the_saddle": "C–H 1.65 Å", "log10_prefactor": 13.7}, {"step": "C2H5* → CH2* + CH3*", "rev-vdW-DF2": [0.01, 1.11, 1.3, 3.4, 4.8], "r²SCAN+rVV10": [1.2, 0.4, 2.6, 4.1], "optB88-vdW": [0.13, 1.13, 1.1, 3.2, 4.6], "RPBE": [0.19, 1.2, 0.4, 2.6, 4.1], "bonds_at_the_saddle": "C–C 2.01 Å", "log10_prefactor": 13.1}]}, "the_precursor_alone": {"about": "One dose and purge of the precursor on the clean face at 400 °C, in rev-vdW-DF2's simulation.", "gases_given_off_less_taken_up_per_nm2": {"CoCl2(g)": -19, "Cl2(g)": 12, "AlCl3(g)": 7.5, "[CoCl2]2(g)": -4.4}, "left_on_each_nm2": {"Cl*": 8.8, "Co*": 0.31}, "doubt": "For its gases to leave at 400 °C, the model's crowding has to weaken their binding: Cl2's by at least 2.5 eV. On a real face they may stay, or react in another way.", "one_of_its_routes": "CoCl2(g) → Co(s) + Cl2(g)", "steps": [{"step": "CoCl2(g) → CoCl2*", "rev-vdW-DF2": [-3.05, 0.0, 1.3, 2.7, 3.5], "r²SCAN+rVV10": [-2.42, 0.0, 2.1, 3.2, 3.7], "optB88-vdW": [-2.95, 0.0, 1.7, 3.0, 3.6], "RPBE": [-1.76, 0.0, 3.7, 3.8, 3.8]}, {"step": "CoCl2* → CoCl* + Cl*", "values": "as above"}, {"step": "CoCl* → Co* + Cl*", "values": "as above"}, {"step": "2 Cl* → Cl2(g)", "note": "No minimum was found for Cl2*, whose pieces stand for it.", "rev-vdW-DF2": [4.8, 4.8, -34.6, -25.8, -19.7], "r²SCAN+rVV10": [5.37, 5.37, -40.6, -30.8, -23.9], "optB88-vdW": [4.77, 4.77, -34.2, -25.5, -19.4], "RPBE": [3.88, 3.88, -24.8, -17.8, -12.8], "log10_prefactor": 16.4}, {"step": "Co* → Co(s)", "values": "as above"}]}, "by_thermodynamics": {"about": "Each reactant's most favourable overall reaction by itself or with the film, whatever its rate, among the calculated solids and this network's gases, by rev-vdW-DF2's free energy at 300 °C.", "CoCl2": {"reaction": "4/3 CoAl(s) + [CoCl2]2(g) → 4/3 AlCl3(s) + 10/3 Co(s)", "electronic energy, and free energy at 200, 300 and 400 °C with each gas at 1 bar, in eV": {"rev-vdW-DF2": [-5.51, -4.16, -3.89, -3.63], "r²SCAN+rVV10": [-5.02, -3.66, -3.4, -3.13], "optB88-vdW": [-5.7, -4.35, -4.08, -3.82], "RPBE": [-3.3, -1.94, -1.68, -1.41]}, "agreement": "The functionals agree on the sign at 300 °C, where they differ by up to 2.40 eV, or 74% of its mean size."}, "Al(C2H5)3": {"reaction": "Al(C2H5)3(g) → 1/4 Al4C3(s) + 3/2 C(s) + 15/4 CH4(g)", "electronic energy, and free energy at 200, 300 and 400 °C with each gas at 1 bar, in eV": {"rev-vdW-DF2": [-2.5, -4.0, -4.27, -4.53], "r²SCAN+rVV10": [-2.67, -4.17, -4.44, -4.7], "optB88-vdW": [-2.47, -3.97, -4.24, -4.5], "RPBE": [-2.22, -3.72, -3.99, -4.25]}, "agreement": "The functionals agree on the sign at 300 °C, where they differ by up to 0.45 eV, or 11% of its mean size."}}, "decomposition_in_the_gas": {"method": "Single points in Gaussian bases in our DFT code, on PBE0-D3(BJ) structures, for the single steps that a search with the learned potential OrbMol-v2 found likeliest. Saddles have transition-state theory's rates, and bonds that break without one a ceiling, from rejoining at every collision. The rates are for 10 Pa of the vapour in 100 Pa of N2, and are forward ones alone, so less is lost where the products rejoin. Surfaces, chains and routes of several steps aren't counted, and can be far faster. Against 5 measured rates of silanes' and aluminium alkyls' eliminations at high pressure, the rates were off by a mean factor of 18.1 in ωB97M-V, 19.8 in PBE0-D3(BJ) and 86.0 in r²SCAN-D4. As free-energy barriers, in ωB97M-V, 8 differences between them of over 0.2 eV (0.68 on average) were 29% off, and 100% had the right sign. So ωB97M-V missed our pass mark (tenfold, with differences under 50% off and 85% right in sign). No transition metal's rate was checked, nor the slowing at low pressure. These rates aren't in the simulation.", "CoCl2": {"fastest_at_400_°C": "CoCl2 → CoCl + Cl", "doubts": ["The splitting of Co2Cl4 isn't counted as decomposition. In ωB97M-V, under 0.1% of the formula units in 10 Pa are single CoCl2 at 100 °C, and 99.2% at 400 °C. The total lacks their reactions with each other, and the oligomers' own channels."], "log10 of a ceiling on the calculated channels' forward rate per second at 200, 300 and 400 °C": {"ωB97M-V": [-34.8, -26.1, -20.5], "PBE0-D3(BJ)": [-35.9, -26.8, -21.1], "r²SCAN-D4": [-36.8, -27.6, -21.7], "ωB97M(2)": [-34.3, -25.6, -20.1], "CCSD(T)": [-36.7, -27.6, -21.9]}}, "Al(C2H5)3": {"fastest_at_400_°C": "Al(C2H5)3 → AlH(C2H5)2 + C2H4", "log10 of the calculated channels' forward rate per second at 200, 300 and 400 °C": {"ωB97M-V": [-1.5, 1.0, 2.8], "PBE0-D3(BJ)": [-0.8, 1.6, 3.3], "r²SCAN-D4": [0.5, 2.6, 4.2], "ωB97M(2)": [-2.0, 0.6, 2.4], "CCSD(T)": [-1.8, 0.8, 2.6]}}}}, "simulated_growth": {"about": "Simulated every 25 °C. Growth is the metal's atoms a nm² in the last cycle, and counts from 0.15. It's unlimited, as in chemical vapour deposition, if it's over 30 or if a dose of the precursor by itself still deposits over a quarter as much after 200 to 1,900 s of it, on the shared steps, which lack any traps or routes that this cycle's add. That deposit may then still be changing, by tenfold or more. What one reactant deposits otherwise is named at about that share, and etching is a net loss of the metal. Such rates assume an endless supply of gas. Self-limited growth needn't be saturated, since the cycle may clear the residues that stop a reactant by itself. A window is where growth is self-limited, the metal's share of the deposit is within 9 at.% of the film's, the precursor doesn't go on depositing with its residues, and no foreign solid is named. One is named only if it's favoured at the end of every dose (in unlimited growth, of the precursor's), among the elements and the incomplete set of compounds, nearly all binary, that were calculated. The face also has to hold over one atom a nm² of each of its foreign elements, even if only in whole ligands, so a solid may be favoured within a window too. Of several, the one that gains most for each of its atoms is named, though another may be more stable. Where the cycles swing, and no solid passes that test in all of them, one that passes it in over half of them is named. Wherever growth passed those tests as self-limited, up to five cycles were also run with the precursor's dose 100 times as long, and likewise with that of any co-reactant with Al or Zn. The precursor's part of a deposit is its metal, and that co-reactant's is all the rest. Unless that part was then under 4.5 atoms a nm², or under 7.5 times the usual growth, whole runs followed with the dose 10 and 100 times as long, and one that swings gives its mean. A rise from one length to the next is steep if each usual dose's length adds over 0.15 atoms a nm², and over a quarter of the usual growth. Growth doesn't count as self-limited where that part passes 45 atoms a nm² (80 for the precursor on a metal, with a co-reactant of Si or B, or with one of Al or Zn where the precursor alone deposits under 0.15) with or after a steep rise, even if it then levels off. Where the hundredfold dose gave under 45, but over 13.5 and over 22.5 times the usual growth, a dose 1,000 times as long was run too, which counts only if its own rise is steep. All those runs start from the clean face, which a longer dose can poison sooner, so a rise can be missed. The amounts are given up to 400 °C, and not for the further runs. All four functionals put every checked deposition from a halide, a carbonyl or RuO4 too far uphill, by about half of its enthalpy's mean size, so a lack of growth, or etching, may be false even where they agree.", "doubt": "For this halide the functionals may err downhill. rev-vdW-DF2's enthalpy of 1/2 [CoCl2]2(g) → Co(s) + Cl2(g) at 25 °C is 0.99 eV, 40% under ωB97M-V's 1.66 (which uses the metal's measured sublimation), and optB88-vdW's is near it. So their growth, above all by the precursor alone, may be false or begin too cold. Any metal from the precursor by itself grows at this compound face's rates, though it would soon cover the face, so such growth may be false. AlCl3 leaves as fast as its vapour pressure in the model allows at 50 to 75 °C in r²SCAN+rVV10. That rate is an upper bound, and the pressure can be several powers of ten off, so any etching, onset or end of growth there is unsure. In rev-vdW-DF2 CoCl2's dose is over 10,000 times its vapour pressure at 50 to 225 °C, so it would probably just condense there. The model doesn't let it, so any growth there may be false. At 50 °C in r²SCAN+rVV10; 325 to 375 °C in RPBE the cycles don't settle, but swing, and their mean is given. Such swings need the model's uniform layer, and may not be real. In rev-vdW-DF2 at 125 to 400 °C a dose converts or removes nearly all of the main solid in the one layer within reach, so with a deeper reach it might go on. Whether rev-vdW-DF2 has a window rests on which adsorbates are assumed to crowd each other.", "rev-vdW-DF2": {"outcomes": {"50 °C": "self-limited growth, off the film's composition", "75 to 100 °C": "self-limited growth, off the film's composition, with solid C favoured", "125 °C": "self-limited growth, off the film's composition, with solid C favoured; a dose converts or removes nearly all of the main solid within reach, so the amounts may depend on that assumed depth", "150 °C": "self-limited growth; a dose converts or removes nearly all of the main solid within reach, so the amounts may depend on that assumed depth", "175 to 200 °C": "unlimited growth, with solid CoCl2 favoured; a dose converts or removes nearly all of the main solid within reach, so the amounts may depend on that assumed depth", "225 to 275 °C": "unlimited growth, with solid C favoured; a dose converts or removes nearly all of the main solid within reach, so the amounts may depend on that assumed depth", "300 to 325 °C": "unlimited growth, off the film's composition, with solid C favoured; a dose converts or removes nearly all of the main solid within reach, so the amounts may depend on that assumed depth", "350 to 650 °C": "unlimited growth, off the film's composition, with solid C favoured; a dose converts or removes nearly all of the main solid within reach, so the amounts may depend on that assumed depth; the co-reactant by itself, from the clean face, goes on depositing its own metal"}, "°C": [100, 150, 200, 250, 300, 350, 400], "Co in a cycle": [8.5, 27, 39, 41, 43, 47, 55], "Al in a cycle": [0.39, 27, 39, 45, 84, 160, 270], "Co from the precursor alone": [0, 0, 0, 0.029, 0.38, 2.8, 12], "atoms from Al(C2H5)3 alone, in one dose after a long exposure of the clean face": [0, 0.018, 0.054, 0.61, 4.3, 23, 91]}, "r²SCAN+rVV10": {"°C": [100, 150, 200, 250, 300, 350, 400], "Co in a cycle": [7.2, 39, 41, 47, 47], "Al in a cycle": [0, 40, 130, 280], "Co from the precursor alone": [0, 0, 0, 0, 0, 0, 0], "atoms from Al(C2H5)3 alone, in one dose after a long exposure of the clean face": [0, 0, 0.056, 0.58, 5.0, 33, 170], "atoms a nm² in a cycle with longer doses of CoCl2": {"50 °C": {"times as long": [1, 10, 100], "Co": [1.0, 2.0, 7.6]}}, "where_the_layer_swings_from_cycle_to_cycle_so_that_the_last_ones'_mean_is_given": "50 °C"}, "optB88-vdW": {"outcomes": {"50 °C": "self-limited growth, off the film's composition", "75 to 125 °C": "self-limited growth, off the film's composition, with solid C favoured", "150 to 175 °C": "self-limited growth, off the film's composition", "200 °C": "self-limited growth, off the film's composition; a dose converts or removes nearly all of the main solid within reach, so the amounts may depend on that assumed depth", "225 to 325 °C": "unlimited growth, with solid C favoured; a dose converts or removes nearly all of the main solid within reach, so the amounts may depend on that assumed depth", "350 to 400 °C": "unlimited growth, off the film's composition, with solid C favoured; a dose converts or removes nearly all of the main solid within reach, so the amounts may depend on that assumed depth", "425 to 650 °C": "unlimited growth, off the film's composition, with solid C favoured; a dose converts or removes nearly all of the main solid within reach, so the amounts may depend on that assumed depth; the co-reactant by itself, from the clean face, goes on depositing its own metal"}, "°C": [100, 150, 200, 250, 300, 350, 400], "Co in a cycle": [8.3, 11, 37, 41, 43, 43], "Al in a cycle": [0.0064, 0.43, 8.7, 38, 47, 76, 120], "Co from the precursor alone": [0, 0, 0, 0.0066, 0.065, 0.35, 1.1], "atoms from Al(C2H5)3 alone, in one dose after a long exposure of the clean face": [0, 0, 0.023, 0.036, 0.29, 1.8, 8.7]}, "RPBE": {"outcomes": {"50 °C": "self-limited growth, off the film's composition, with solid C favoured", "75 °C": "self-limited growth, off the film's composition", "100 °C": "no growth of CoAl", "125 to 150 °C": "self-limited growth, off the film's composition", "175 to 350 °C": "self-limited growth, off the film's composition, with solid C favoured", "375 to 500 °C": "growth, off the film's composition, with solid C favoured; the deposit rises steeply with a longer dose of Al(C2H5)3, to several layers", "525 °C": "growth, off the film's composition, with solid C favoured; a dose converts or removes nearly all of the main solid within reach, so the amounts may depend on that assumed depth; the deposit rises steeply with a longer dose of Al(C2H5)3, to several layers", "550 to 650 °C": "growth, off the film's composition, with solid C favoured; a dose converts or removes nearly all of the main solid within reach, so the amounts may depend on that assumed depth; the co-reactant by itself, from the clean face, goes on depositing its own metal"}, "°C": [100, 150, 200, 250, 300, 350, 400], "Co in a cycle": [0.08, 2.7, 2.4, 1.6, 1.6, 2.4, 3.3], "Al in a cycle": [0, 0, 0, 0, 0.026, 0.25, 0.57], "Co from the precursor alone": [-0.088, 0, 0, 0, 0, 0, 0], "atoms from Al(C2H5)3 alone, in one dose after a long exposure of the clean face": [0, 0, 0, 0, 0.045, 0.096], "atoms a nm² in a cycle with longer doses of Al(C2H5)3": {"300 °C": {"times as long": [1, 10, 100], "Co": [1.6, 4.5], "Al": [0.026, 0.58]}, "325 °C": {"times as long": [1, 10, 100], "Co": [1.9, 7.2, 32], "Al": [0.085, 3.0, 33]}, "350 °C": {"times as long": [1, 10, 100], "Co": [2.4, 9.5, 36], "Al": [0.25, 6.9, 41]}, "375 °C": {"times as long": [1, 10, 100], "Co": [2.8, 36], "Al": [0.38, 51]}, "400 °C": {"times as long": [1, 10, 100], "Co": [3.3, 17, 36], "Al": [0.57, 17, 68]}}, "still_changing_in_the_last_cycle": "400 °C", "where_the_layer_swings_from_cycle_to_cycle_so_that_the_last_ones'_mean_is_given": "250 to 375 °C"}, "rev-vdW-DF2, if every adsorbate crowds every other": {"50 °C": "no growth of CoAl, with solid AlCl3 favoured", "75 to 100 °C": "no growth of CoAl, with solid CoCl2 favoured", "125 to 150 °C": "no growth of CoAl, with solid C favoured", "175 °C": "no growth of CoAl, with solid CoCl2 favoured", "200 °C": "no growth of CoAl, with solid C favoured", "225 to 275 °C": "no growth of CoAl", "300 to 375 °C": "unlimited growth, off the film's composition", "400 to 650 °C": "unlimited growth, off the film's composition, with solid C favoured"}, "rev-vdW-DF2, if a metal atom can join or leave the film with one halogen, as at a kink": {"50 °C": "self-limited growth, off the film's composition", "75 °C": "self-limited growth, off the film's composition, with solid C favoured", "100 °C": "self-limited growth, off the film's composition; a dose converts or removes nearly all of the main solid within reach, so the amounts may depend on that assumed depth", "125 to 150 °C": "self-limited growth; a dose converts or removes nearly all of the main solid within reach, so the amounts may depend on that assumed depth", "175 to 200 °C": "unlimited growth, with solid CoCl2 favoured; a dose converts or removes nearly all of the main solid within reach, so the amounts may depend on that assumed depth", "225 to 275 °C": "unlimited growth, with solid C favoured; a dose converts or removes nearly all of the main solid within reach, so the amounts may depend on that assumed depth", "300 to 325 °C": "unlimited growth, off the film's composition, with solid C favoured; a dose converts or removes nearly all of the main solid within reach, so the amounts may depend on that assumed depth", "350 to 650 °C": "unlimited growth, off the film's composition, with solid C favoured; a dose converts or removes nearly all of the main solid within reach, so the amounts may depend on that assumed depth; the co-reactant by itself, from the clean face, goes on depositing its own metal"}}, "one_simulated_cycle": {"about": "Cycle 21 of rev-vdW-DF2's simulation at 150 °C, on each nm². Only the largest amounts are given.", "doses": [{"dose": "CoCl2", "gases_given_off_less_taken_up": {"AlCl3(g)": 14, "[CoCl2]2(g)": -12, "C2H2(g)": 5.7, "CoCl2(g)": -3.5, "C2H4(g)": 1.1, "Al(C2H5)Cl2(g)": 0.12}, "left_after_its_purge": {"Cl*": 8.6, "H*": 4.3, "AlCl3*": 3.1, "C2H2*": 0.15}, "change_in_solids": {"Co(s)": 34, "CoAl(s)": -7.5}}, {"dose": "Al(C2H5)3", "gases_given_off_less_taken_up": {"C2H4(g)": 130, "H2(g)": 72, "Al(C2H5)3(g)": -47, "Al(C2H5)Cl2(g)": 5.1, "Al(C2H5)2Cl(g)": 0.91, "C2H6(g)": 0.89, "AlCl3(g)": 0.3}, "left_after_its_purge": {"AlCl*": 6.0, "C2H2*": 5.6, "H*": 4.4, "Al*": 2.5, "Al(C2H5)*": 1.1, "CHC*": 0.37}, "change_in_solids": {"CoAl(s)": 34, "Co(s)": -34}}]}, "simulated_window_up_to_400_°C": {"rev-vdW-DF2": "150 °C", "r²SCAN+rVV10": "none", "optB88-vdW": "none", "RPBE": "none", "agreement": "The functionals disagree on whether there is one.", "rev-vdW-DF2, if every adsorbate crowds every other": "none", "rev-vdW-DF2, if a metal atom can join or leave the film with one halogen, as at a kink": "125 to 150 °C", "caveat": "Within rev-vdW-DF2's window, a long dose of the precursor by itself favours solid CoCl2. So it would condense at this pressure.", "solids_within_a_cycle": "At 150 °C rev-vdW-DF2 favours solid C after Al(C2H5)3, by 0.88 eV an atom. The model keeps such atoms on top, for another dose to remove, so a real film may be less pure, or that solid.", "self-limited growth, without the window's other conditions": {"rev-vdW-DF2": "50 to 150 °C", "r²SCAN+rVV10": "50 to 200 °C", "optB88-vdW": "50 to 200 °C", "RPBE": "50 to 75 and 125 to 350 °C"}}}